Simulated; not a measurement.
{"material": "amorphous Co₈₀Nb₂₀", "nominal_atomic_percent": {"Co": 80.0, "Nb": 20.0}, "how_its_cells_were_made": "The learned potential PET-OMat-S 1.0 cooled 4 melts of about 100 atoms (starting temperature 1800 to 1900 K) at 14 to 46 K/ps, with its pressure corrected to DFT's, to 45% of their starting temperature, and then to 300 K in a few ps. VASP, in r²SCAN at one k-point, with collinear spin from a ferromagnetic start, then relaxed each glass's atoms and volume at 0 K. So fast a quench leaves more disorder than a real glass has, and the composition may really crystallise or unmix.", "cell": "Number 4 of 4. One cell's values scatter about the glass's.", "atoms_in_the_cell": {"Co": 80, "Nb": 20}, "structure": {"method": "A learned potential's quench, relaxed in r²SCAN by VASP.", "cubic_cell_side_angstrom": 10.697, "positions_angstrom": {"Co": [[2.07, 5.99, 4.3], [1.08, 0.12, 3.1], [5.43, 5.71, 9.91], [6.93, 0.93, 9.31], [7.83, 6.23, 5.7], [4.01, 7.97, 10.6], [8.58, 10.27, 7.38], [9.88, 7.76, 6.55], [4.35, 2.43, 4.19], [5.72, 5.84, 2.45], [0.73, 7.79, 4.69], [0.27, 9.09, 10.37], [10.26, 0.17, 1.14], [9.26, 8.29, 8.96], [1.73, 7.28, 0.58], [7.76, 9.29, 2.99], [7.18, 9.32, 9.47], [3.75, 4.6, 3.43], [0.15, 9.68, 7.86], [4.09, 8.86, 6.75], [2.18, 2.36, 3.25], [5.87, 3.5, 2.75], [3.34, 4.5, 8.1], [5.7, 7.38, 6.09], [3.59, 0.15, 3.18], [6.61, 7.36, 3.84], [2.95, 1.96, 7.72], [10.52, 2.33, 2.32], [6.75, 2.58, 4.78], [10.1, 5.63, 5.09], [4.91, 3.31, 6.5], [7.92, 2.56, 2.44], [9.17, 3.32, 4.16], [6.8, 1.71, 7.12], [9.65, 4.5, 1.97], [9.2, 10.62, 9.68], [3.28, 0.94, 10.01], [5.66, 7.74, 8.65], [7.72, 6.54, 9.67], [7.3, 3.7, 8.99], [5.49, 9.35, 4.65], [8.67, 8.78, 0.55], [4.21, 7.18, 4.19], [7.66, 0.12, 1.03], [1.72, 8.25, 6.67], [10.43, 3.6, 6.16], [0.27, 1.84, 4.59], [9.12, 7.48, 4.1], [3.64, 6.6, 1.86], [2.23, 8.14, 2.91], [7.35, 0.18, 5.13], [0.56, 1.3, 6.84], [8.93, 1.62, 5.76], [3.22, 5.61, 10.41], [9.07, 0.66, 3.28], [9.41, 4.46, 9.93], [3.76, 5.7, 6.01], [2.3, 0.91, 5.17], [2.8, 9.32, 4.83], [1.17, 5.46, 9.53], [5.28, 10.47, 0.75], [0.43, 3.24, 0.09], [2.27, 9.17, 9.16], [7.65, 7.69, 7.52], [2.35, 10.46, 7.2], [7.8, 8.71, 5.46], [2.69, 3.24, 10.13], [7.9, 3.91, 6.29], [7.81, 5.04, 3.59], [5.76, 5.02, 4.84], [4.71, 8.81, 2.45], [4.61, 4.32, 0.92], [0.69, 4.11, 3.85], [6.33, 2.22, 0.53], [1.23, 5.77, 6.79], [0.19, 6.31, 2.76], [1.63, 1.51, 1.15], [6.32, 9.72, 7.09], [8.28, 6.8, 2.04], [0.67, 7.42, 8.59]], "Nb": [[4.63, 10.03, 8.99], [9.4, 5.49, 7.8], [6.28, 7.82, 0.76], [6.06, 5.31, 7.58], [2.58, 9.82, 0.93], [5.0, 2.76, 9.06], [6.11, 0.72, 3.05], [9.12, 2.21, 8.13], [10.47, 8.75, 2.3], [1.84, 4.62, 1.58], [2.44, 3.47, 5.7], [8.88, 2.22, 0.22], [4.69, 0.78, 6.03], [7.31, 4.68, 0.75], [3.3, 6.95, 8.31], [0.89, 0.83, 9.48], [10.31, 10.03, 5.27], [10.07, 6.54, 0.24], [4.0, 2.08, 1.46], [0.95, 3.48, 8.26]]}}, "density": {"method": "The volume that VASP's r²SCAN gave after the learned potential's quench.", "known_error": "Against 31 measured amorphous metals it was 3% high on average, and its root-mean-square error in a change was 9%.", "g_per_cm3": 8.92}}